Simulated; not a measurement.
{"material": "amorphous Si₀.₈Ga₀.₂O₁.₉ on GaAs", "family": "amorphous insulators on silicon, germanium and other cubic channels", "design": {"channel": "GaAs", "host": "Si", "guest": "Ga", "share": 0.2, "nitrogen": 0}, "what": "one cell of amorphous Si₀.₈Ga₀.₂O₁.₉", "formula": "Ga8O76Si32", "method": "Quenched from the melt with the learned potential PET-MAD, which also gave the vibrations, and relaxed with its cell in r²SCAN (our DFT code). The gap with vibrations is from one snapshot, so its difference from the gap at rest is noisy. A gap is at Γ. It passes over one filled level for every 20 anions, and up to as many empty ones that are spread over fewer than ten atoms. The optical permittivity is from r²SCAN in VASP.", "check_against_measurements": {"summary": "This method failed its check, against internal photoemission from one group on 12 channels and photoemission from seven groups on silicon. Between channels, a change in the insulator's conduction edge over the channel's valence edge was 0.68 eV off (root mean square), where 0.5 was allowed and predicting no change gives 0.70. A change of insulator was 0.69 eV off for electrons, against 0.64, and 0.87 for holes, against 0.92. Without silica, both were about twice as far off as predicting no change. Against internal photoemission, the conduction edges of insulators other than silica lay 0.5 eV too low on silicon, on average, and 0.5 eV too high on germanium. Barriers for holes were 0.7 eV too high on average, and Al₂O₃'s and HfO₂'s on silicon 0.9 to 2.3 eV too high. Nine of the alloy channels weren't compared, SiGe among them. The channel's gap, which the barrier for electrons subtracts, is unchecked, as are the density, the permittivity and the bonds.", "properties": {}}, "caveats": ["By our own rule, a cell is partly crystallised if its cations' strongest Bragg peak is over half a perfect crystal's. Glassy ones have 0.15 to 0.4 of it, and some lie between.", "The hybrid's gaps of these glasses can miss those of real films by about 2 eV either way. Silica's is 9.9 eV against a measured 8.9 (Afanas'ev and Stesmans, 2000)."], "quench_ps": 13.8, "partly_crystallised": false, "density_g_cm3": 2.592, "optical_permittivity_zz": 2.27, "gap_ev": {"r2scan": 5.325, "hse06": 6.563, "dielectric_dependent_pbe0": 9.406, "dielectric_dependent_pbe0_with_vibrations": 8.035}, "cations": {"Ga": {"anions_around": 4.25, "median_bond_angstrom": 1.82}, "Si": {"anions_around": 4.0, "median_bond_angstrom": 1.623}}, "largest_force_left_ev_angstrom": 0.031, "structure_from_learned_potential": {"lattice_angstrom": [[12.035, 0.0, 0.0], [0.0, 12.035, 0.0], [0.0, 0.0, 12.035]], "sites_fractional": [["Ga", 0.506, 0.3366, 0.2344], ["O", 0.3752, 0.0552, 0.1735], ["O", 0.8613, 0.5855, 0.4707], ["O", 0.763, 0.4554, 0.679], ["O", 0.6914, 0.6468, 0.5864], ["O", 0.5333, 0.8805, 0.9032], ["Si", 0.7901, 0.6952, 0.5111], ["Ga", 0.2236, 0.5854, 0.928], ["O", 0.256, 0.6709, 0.4391], ["Si", 0.7455, 0.0944, 0.4947], ["O", 0.2019, 0.7928, 0.763], ["O", 0.4395, 0.2605, 0.543], ["Si", 0.2279, 0.4428, 0.7274], ["Si", 0.3184, 0.1785, 0.2072], ["O", 0.4269, 0.0704, 0.9333], ["O", 0.7139, 0.5313, 0.9408], ["O", 0.801, 0.37, 0.0554], ["Si", 0.0115, 0.9025, 0.0376], ["O", 0.8281, 0.0592, 0.5958], ["O", 0.5885, 0.6558, 0.2423], ["Si", 0.1238, 0.7702, 0.2114], ["Ga", 0.8915, 0.4711, 0.7491], ["O", 0.9914, 0.0654, 0.2671], ["O", 0.08, 0.7532, 0.3346], ["Ga", 0.3665, 0.9916, 0.0417], ["Si", 0.2792, 0.6887, 0.7163], ["O", 0.9411, 0.0131, 0.0515], ["O", 0.7356, 0.7686, 0.4125], ["O", 0.9785, 0.5519, 0.6587], ["O", 0.2171, 0.4512, 0.8607], ["O", 0.2229, 0.9817, 0.3651], ["O", 0.7485, 0.2267, 0.7629], ["O", 0.8763, 0.187, 0.9348], ["O", 0.3205, 0.2027, 0.3444], ["Si", 0.412, 0.2728, 0.6791], ["Si", 0.6577, 0.5296, 0.6466], ["O", 0.0871, 0.8912, 0.1555], ["O", 0.0731, 0.566, 0.4577], ["O", 0.9416, 0.3095, 0.7329], ["Si", 0.4256, 0.1865, 0.4255], ["Si", 0.997, 0.661, 0.0331], ["O", 0.9145, 0.4546, 0.8914], ["Si", 0.8979, 0.0123, 0.3421], ["O", 0.3324, 0.1677, 0.7024], ["O", 0.4707, 0.6492, 0.4324], ["O", 0.9704, 0.3845, 0.5248], ["Si", 0.3212, 0.9693, 0.4546], ["Ga", 0.1348, 0.0444, 0.2622], ["O", 0.0146, 0.9502, 0.635], ["O", 0.1899, 0.1553, 0.1772], ["Ga", 0.4259, 0.7489, 0.9347], ["Si", 0.7002, 0.8888, 0.3615], ["Si", 0.313, 0.0347, 0.6978], ["Si", 0.4993, 0.9996, 0.8442], ["O", 0.944, 0.1003, 0.7664], ["Si", 0.6411, 0.6246, 0.8762], ["O", 0.5923, 0.8689, 0.2833], ["O", 0.5322, 0.2461, 0.3657], ["Si", 0.2036, 0.8905, 0.8566], ["Si", 0.8288, 0.4828, 0.9893], ["Si", 0.9549, 0.0697, 0.6376], ["O", 0.0784, 0.6669, 0.1418], ["Si", 0.3711, 0.7224, 0.4843], ["O", 0.2216, 0.0065, 0.7926], ["O", 0.7586, 0.1507, 0.0966], ["O", 0.3133, 0.6519, 0.0358], ["O", 0.5208, 0.4583, 0.325], ["O", 0.5284, 0.2713, 0.7462], ["O", 0.4536, 0.7863, 0.1274], ["O", 0.9573, 0.9306, 0.4339], ["O", 0.5838, 0.4516, 0.5632], ["O", 0.8744, 0.7808, 0.575], ["O", 0.3857, 0.2826, 0.1592], ["O", 0.0821, 0.6363, 0.9326], ["O", 0.3803, 0.8496, 0.4444], ["O", 0.6007, 0.0783, 0.809], ["Si", 0.0246, 0.3054, 0.6204], ["O", 0.536, 0.6521, 0.9546], ["O", 0.6733, 0.8035, 0.0918], ["Si", 0.627, 0.2107, 0.8191], ["Si", 0.9671, 0.5223, 0.5283], ["O", 0.3483, 0.3882, 0.6964], ["O", 0.6752, 0.2008, 0.5307], ["O", 0.4266, 0.9704, 0.7334], ["O", 0.8318, 0.1182, 0.3942], ["O", 0.9438, 0.7874, 0.024], ["O", 0.3092, 0.8706, 0.951], ["O", 0.6367, 0.2571, 0.9444], ["O", 0.6756, 0.9827, 0.4572], ["O", 0.0254, 0.1752, 0.5829], ["O", 0.8033, 0.934, 0.2849], ["O", 0.8968, 0.5768, 0.0605], ["O", 0.3396, 0.6592, 0.8338], ["O", 0.097, 0.908, 0.9339], ["Si", 0.9811, 0.8568, 0.5441], ["Si", 0.7061, 0.2731, 0.0626], ["O", 0.257, 0.7778, 0.2096], ["O", 0.3825, 0.6004, 0.238], ["O", 0.4267, 0.0561, 0.4503], ["O", 0.6264, 0.3137, 0.1575], ["Si", 0.8747, 0.2082, 0.8037], ["O", 0.7157, 0.7358, 0.8571], ["Si", 0.5839, 0.7777, 0.1834], ["Si", 0.4954, 0.5877, 0.3135], ["Si", 0.1244, 0.6882, 0.4439], ["Ga", 0.5947, 0.321, 0.496], ["O", 0.3643, 0.7244, 0.6197], ["O", 0.1399, 0.3599, 0.6641], ["O", 0.7588, 0.9853, 0.9448], ["O", 0.5954, 0.5704, 0.7595], ["Ga", 0.6905, 0.8512, 0.95], ["O", 0.2201, 0.5722, 0.6803], ["O", 0.0879, 0.7741, 0.5406], ["Si", 0.3496, 0.6986, 0.1557], ["Si", 0.8306, 0.0788, 0.0074], ["O", 0.2708, 0.9906, 0.579]]}, "structure_after_r2scan": {"lattice_angstrom": [[12.28, -0.028, -0.453], [-0.028, 11.412, 0.024], [-0.453, 0.024, 12.235]], "sites_fractional": [["Ga", 0.5119, 0.3206, 0.2316], ["O", 0.3685, 0.0569, 0.171], ["O", 0.8359, 0.5756, 0.4719], ["O", 0.7562, 0.4662, 0.6882], ["O", 0.6905, 0.6658, 0.5925], ["O", 0.5314, 0.8805, 0.9199], ["Si", 0.7824, 0.6993, 0.5112], ["Ga", 0.2285, 0.5724, 0.9237], ["O", 0.2461, 0.6403, 0.4491], ["Si", 0.7555, 0.1208, 0.4855], ["O", 0.2015, 0.8003, 0.7612], ["O", 0.4464, 0.2706, 0.5323], ["Si", 0.2303, 0.4374, 0.7224], ["Si", 0.3117, 0.1838, 0.205], ["O", 0.4343, 0.0831, 0.9351], ["O", 0.7127, 0.5211, 0.9334], ["O", 0.8013, 0.3735, 0.0691], ["Si", 0.028, 0.9085, 0.029], ["O", 0.8248, 0.0658, 0.5925], ["O", 0.5875, 0.6563, 0.2665], ["Si", 0.1382, 0.7654, 0.2099], ["Ga", 0.89, 0.4749, 0.7503], ["O", 0.9886, 0.0689, 0.265], ["O", 0.0929, 0.7514, 0.3276], ["Ga", 0.3703, 0.0041, 0.037], ["Si", 0.2759, 0.6917, 0.7188], ["O", 0.9564, 0.0203, 0.0483], ["O", 0.7271, 0.7825, 0.4161], ["O", 0.9708, 0.5528, 0.6565], ["O", 0.2319, 0.4344, 0.8541], ["O", 0.2136, 0.9856, 0.3634], ["O", 0.7454, 0.2278, 0.7643], ["O", 0.8758, 0.1939, 0.9369], ["O", 0.3187, 0.2071, 0.3394], ["Si", 0.4204, 0.2824, 0.6648], ["Si", 0.6526, 0.5428, 0.6493], ["O", 0.1036, 0.8943, 0.151], ["O", 0.045, 0.5672, 0.4533], ["O", 0.9393, 0.3084, 0.7313], ["Si", 0.4239, 0.1838, 0.4229], ["Si", 0.0098, 0.6539, 0.0242], ["O", 0.9022, 0.4339, 0.8905], ["Si", 0.9029, 0.0234, 0.3454], ["O", 0.3449, 0.1698, 0.6854], ["O", 0.459, 0.6365, 0.4403], ["O", 0.9577, 0.3764, 0.5261], ["Si", 0.3076, 0.9645, 0.4582], ["Ga", 0.128, 0.0467, 0.252], ["O", 0.0098, 0.9398, 0.648], ["O", 0.1845, 0.161, 0.1699], ["Ga", 0.4292, 0.7434, 0.9432], ["Si", 0.6987, 0.9076, 0.3575], ["Si", 0.3116, 0.0342, 0.6954], ["Si", 0.4969, 0.0009, 0.8513], ["O", 0.9333, 0.0917, 0.775], ["Si", 0.6353, 0.6213, 0.8762], ["O", 0.5917, 0.885, 0.2741], ["O", 0.5293, 0.2255, 0.3598], ["Si", 0.2073, 0.9015, 0.8547], ["Si", 0.8288, 0.4768, 0.986], ["Si", 0.9476, 0.0629, 0.6488], ["O", 0.0906, 0.6595, 0.136], ["Si", 0.3591, 0.7055, 0.4912], ["O", 0.2243, 0.0227, 0.7891], ["O", 0.7707, 0.1484, 0.1002], ["O", 0.3167, 0.638, 0.0362], ["O", 0.5386, 0.4436, 0.3399], ["O", 0.5329, 0.2825, 0.742], ["O", 0.4567, 0.7738, 0.1271], ["O", 0.9639, 0.9384, 0.4388], ["O", 0.5768, 0.466, 0.5633], ["O", 0.8844, 0.7738, 0.567], ["O", 0.3803, 0.2918, 0.1593], ["O", 0.0878, 0.6184, 0.9296], ["O", 0.3593, 0.8367, 0.4443], ["O", 0.5963, 0.0765, 0.8105], ["Si", 0.0184, 0.3012, 0.625], ["O", 0.536, 0.6381, 0.9538], ["O", 0.6721, 0.7884, 0.1035], ["Si", 0.6292, 0.2151, 0.818], ["Si", 0.9497, 0.5202, 0.5277], ["O", 0.3472, 0.3966, 0.6798], ["O", 0.6975, 0.2409, 0.5122], ["O", 0.4177, 0.9606, 0.7451], ["O", 0.847, 0.137, 0.3974], ["O", 0.9627, 0.7878, 0.0084], ["O", 0.3124, 0.876, 0.9511], ["O", 0.6432, 0.2587, 0.9437], ["O", 0.6748, 0.0129, 0.4411], ["O", 0.0237, 0.1641, 0.5966], ["O", 0.8027, 0.9448, 0.2893], ["O", 0.9051, 0.5764, 0.0484], ["O", 0.3374, 0.6587, 0.8375], ["O", 0.1084, 0.9226, 0.931], ["Si", 0.9877, 0.8547, 0.5442], ["Si", 0.7082, 0.2719, 0.0665], ["O", 0.2692, 0.7647, 0.213], ["O", 0.3928, 0.5785, 0.2378], ["O", 0.4147, 0.051, 0.4615], ["O", 0.6248, 0.3039, 0.1544], ["Si", 0.8717, 0.2102, 0.8067], ["O", 0.7092, 0.7383, 0.8677], ["Si", 0.5844, 0.7748, 0.1904], ["Si", 0.4981, 0.58, 0.3279], ["Si", 0.1202, 0.6805, 0.4417], ["Ga", 0.5918, 0.345, 0.4738], ["O", 0.3585, 0.7174, 0.6245], ["O", 0.1369, 0.3533, 0.6634], ["O", 0.7648, 0.981, 0.9534], ["O", 0.5874, 0.5799, 0.7545], ["Ga", 0.6882, 0.8483, 0.9673], ["O", 0.2079, 0.5741, 0.6837], ["O", 0.096, 0.7757, 0.5345], ["Si", 0.3551, 0.6834, 0.1563], ["Si", 0.8395, 0.0815, 0.0108], ["O", 0.2633, 0.981, 0.5801]]}, "run_times": ["r²SCAN and HSE06 on the channel's crystal in our DFT code (8 atoms): 46 s on 16 vCPUs (Intel Xeon).", "melt, quench and vibrations of the glass with PET-MAD, 6 runs (116 atoms): 928 to 2,333 s each on 4 vCPUs (AMD EPYC, Intel Xeon).", "r²SCAN relaxation of the glass in our DFT code, 6 runs (116 atoms): 116 to 770 s each on 16 vCPUs (AMD EPYC, Intel Xeon).", "levels of the glass in our DFT code, once with HSE06 and twice with dielectric-dependent PBE0, 6 runs (116 atoms): 387 to 1,150 s each on 16 vCPUs (AMD EPYC, Intel Xeon).", "melt and quench of the insulator on the channel with PET-MAD, 10 runs (245 atoms): 546 to 1,340 s each on 16 vCPUs (AMD EPYC, Intel Xeon).", "r²SCAN relaxation of the stack in our DFT code, 10 runs (245 atoms): 225 to 753 s each on 16 vCPUs (AMD EPYC, Intel Xeon)."]}